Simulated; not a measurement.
{"formula": "Ba3SrMg2Si4O14", "space_group": "Cm", "property": "spin–orbit splittings at the band edges", "method": {"name": "r²SCAN with spin–orbit coupling", "program": "dft", "known_error": "In our tests on 11 semiconductors with no atom heavier than tellurium, r²SCAN's split-off energies were typically 5% under the measured ones (in Carrier and Wei, arXiv:cond-mat/0403409), while its gaps are usually too narrow, and its spin splittings have had only one test against measurement (Sakano et al., arXiv:1205.3005)."}, "notes": ["The bands, and so the gap, were made self-consistent with spin–orbit coupling, with no atom moved.", "Coordinates of k are in the reciprocal axes of the conventional cell.", "The remaining notes are on the crystal's structure and ground state.", "The gap in r²SCAN is typically 20 to 30% too narrow, by our tests."], "values": {"r²SCAN_gap_without_the_coupling_eV": 5.22, "r²SCAN_gap_with_the_coupling_eV": 5.21, "valence_top_at": "near k = (0.33, 0, −0.5)", "conduction_bottom_at": "Γ", "valence_spin_splitting_meV": 13, "conduction_spin_splitting_meV": 0, "conduction_spin_splitting_coefficient_α_eV_Å": "under 0.05"}, "structure": {"cell": {"a": 11.496, "b": 11.617, "c": 5.345, "beta": 90.53}, "sites": [["Ba", "2a", 0, 0, 0], ["Ba", "4b", 0.1613, 0.3345, 0.9776], ["Sr", "2a", 0.3289, 0, 0.9949], ["Mg", "4b", 0.413, 0.2492, 0.4835], ["Si", "2a", 0.5185, 0, 0.4359], ["Si", "2a", 0.7974, 0, 0.4444], ["Si", "4b", 0.1694, 0.1354, 0.5338], ["O", "2a", 0.1695, 0, 0.6394], ["O", "2a", 0.5114, 0, 0.7358], ["O", "2a", 0.6583, 0, 0.3515], ["O", "2a", 0.8015, 0, 0.7447], ["O", "4b", 0.0522, 0.191, 0.6547], ["O", "4b", 0.173, 0.1354, 0.2332], ["O", "4b", 0.2819, 0.191, 0.6767], ["O", "4b", 0.3521, 0.3863, 0.3103], ["O", "4b", 0.4649, 0.1132, 0.2949]], "relaxed_in": "r²SCAN", "starting_structure": "a calculated one from the Materials Project"}, "ground_state": {"method": "r²SCAN", "program": "dft", "energy_above_hull_meV_per_atom": 1, "magnetic_order": "none"}, "notes_on_the_results": {"notes": ["Without the coupling, neither edge is a threefold level that lies clear of the other bands, so no split-off energy is given.", "Spins at the valence edge: the band's two branches lie 13 meV apart. The edge lies 0.182 Å⁻¹ from the zone-boundary point k = (0, 0, 0.5), where time reversal makes them meet, and 17 meV higher than the band there. That is more than the splitting, so the edge has been moved by something else, and no linear coefficient describes it. Close to that point the band's branches part by 2αk, with α of 0.07 eV Å roughly along [3 0 1] and next to nothing across it, which doesn't count as the edge's.", "Spins at the conduction edge: the band's two branches lie within 1 meV of each other. Near Γ they have no splitting that is linear in k, or one with a coefficient under 0.05 eV Å. The fit gives about 0.007, which is too small to be resolved here."]}, "run_times": {"this_property": ["r²SCAN+SOC single point with band energies (24 atoms, 24 k-points, with a search for the band edges over many further k-points): 97 s on 16 vCPUs (AMD EPYC)."]}}